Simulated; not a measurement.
{"formula": "Mg2Ni3Ge", "space_group": "P6_3/mmc", "property": "orbital make-up of the electronic states", "method": {"name": "r²SCAN, with Löwdin's projections of the states", "program": "our DFT code", "known_error": "In our tests on 61 crystals, our DFT code and VASP agreed within 0.05 eV on a centre and 1 point on a share nine times in ten, but another choice of orbitals often changes a share by 10 to 60% of itself, and typically moves a centre by 0.1 eV, or by 0.3 for an early metal's d and 0.7 for a metal's p."}, "notes": ["Our DFT code projects the states on free atoms' orbitals, made orthogonal by Löwdin's method, and our own script averages over energy, so counts and shares are approximate.", "A shell's centre is the mean energy of the middle 80% of its filled states, over all its element's atoms, and its marks are the means around their 10% and 90% points. Its count includes its share of the bonds, so a formally empty shell has one too.", "Energies are from the Fermi level, and states are counted down to −12 eV, or −17 for Ge 4s and Ge 4p. A shell may have gaps between its marks, so its centre is a mean and needn't be a level. Weight in a distant band can pull a mark far out, and the centre too.", "Densities of states are of both spins, and are converged to about 5%, except beside narrow peaks and in dips. Those at the Fermi level are averaged over about 0.1 eV, so beside a steep edge they take in its tail.", "The rest of the states lies in shells that aren't named, such as most elements' outer s, or in no orbital, as between the atoms. Most metals' empty p shells aren't projected on, so their neighbours' counts and shares take in part of that weight."], "structure": {"cell": {"a": 4.955, "c": 7.556}, "sites": [["Mg", "4f", "1/3", "2/3", 0.0645], ["Ni", "6h", 0.8285, 0.657, 0.25], ["Ge", "2a", 0, 0, 0]], "relaxed_in": "r²SCAN", "starting_structure": "a calculated one from the Alexandria database"}, "values": {"filled_shells": {"Ni 3d": {"electrons_per_atom": 9.0, "centre_eV": -1.87, "lower_mark_eV": -3.4, "upper_mark_eV": -0.7}, "Ge 4s": {"electrons_per_atom": 1.6, "centre_eV": -9.37, "lower_mark_eV": -10.9, "upper_mark_eV": -3.1}, "Ge 4p": {"electrons_per_atom": 3.5, "centre_eV": -4.15, "lower_mark_eV": -6.4, "upper_mark_eV": -1.0}}, "states_at_the_fermi_level_per_eV_per_atom": 0.39, "mean_states_per_eV_per_atom_in_ranges_from_the_fermi_level": {"−1.5 to 0 eV": 1.31, "−0.3 to 0 eV": 0.54, "0 to 0.3 eV": 0.39, "0 to 1.5 eV": 0.34}, "shares_at_the_fermi_level_percent": {"Ni 3d": 59, "Ge 4p": 16, "Ge 4s": 2, "the rest": 23}, "states_at_the_fermi_level_per_eV_per_atom_of_its_element": {"Ni 3d": 0.46, "Ge 4s": 0.048, "Ge 4p": 0.38}}, "ground_state": {"method": "r²SCAN", "program": "our DFT code", "energy_above_hull_meV_per_atom": 0, "magnetic_order": "none"}, "notes_on_the_results": {"notes": ["Within 1.5 eV of the Fermi level the density of states, per eV and atom and averaged over about 0.1 eV, is highest (2.25) at −1.00 eV. It stays above half of that from −2.83 to −0.63 eV, which reaches beyond those 1.5 eV. Within 1.5 eV of the Fermi level it is lowest (0.24) at +1.40 eV."]}, "run_times": {"this_property": ["Our DFT code, r²SCAN single point with density of states (12 atoms, 320 k-points, 2,025-point k-mesh for the density of states): 10 s on 16 vCPUs (AMD EPYC)."]}}